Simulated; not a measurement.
{"material": "amorphous SiO₂/largely crystalline HfO₂ with an oxide layer of 75% Ba and 25% Sr", "family": "dipole layers between amorphous silica and largely crystalline hafnia", "design": {"dopant": "Sr", "codopant": "Ba", "share": 75}, "added_cations_1e14_per_cm2": {"Ba": 5.44, "Sr": 1.81}, "method": "Learned potentials made this structure. NEP89 quenched the two films, and PET-MAD relaxed them, and then, with every mass set to 25 u, melted the middle of the stack at 5000 K, held it at 3200 K for 4.5 ps, cooled it to 1400 K in 9 ps and then to 100 K, and relaxed it. r²SCAN at 500 eV (PAW, Γ point, dipole correction) then relaxed it for up to 12 steps, towards 0.12 eV/Å. Atoms tagged 0 stayed where the potentials put them, and those tagged 2 moved as one body. The undoped stacks' and crystalline oxides' values were calculated beforehand in the DFT code, with the same PAW files. A threshold shift is the vacuum step of a blank, which is the same stack with a layer of HfO₂, less this stack's.", "check_against_measurements": "This method missed its check: for six elements, differences between mean shifts were 0.32 V off, where 0.25 was allowed and predicting no change gives 0.44. That supports a large change's direction, and not its size. The other quantities are unchecked. No measured shift was compared for Ba. Measured with Sr alone, in other stacks: the most negative of five caps of unknown dose (Kirsch et al., Applied Physics Letters, 2008), whose shifts were 0.25 to 0.6 V in size (Sivasubramani et al., VLSI Symposium 2007).", "limits": "There is no silicon channel, gate metal or fixed charge, and the layer was put at the interface by hand. The potentials have no explicit long-range electrostatics. PET-MAD's energies favour large dipoles more than r²SCAN's do, so it probably exaggerates differences between layers. The slab's free faces can set its gap. The melt's height is fixed by an assumed volume for each oxide, which the added thickness mostly repeats.", "note": "This is one small glass. Its step scatters from glass to glass by 0.6 to 1.2 V, depending on the layer, so only the mean of many is a prediction. A state's shares are as the DFT code divides it among the atoms, and another division would give other shares.", "zero_of_the_shifts": "The blank only adds HfO₂ to HfO₂, which should shift nothing, yet its vacuum step lies 0.26 ± 0.05 V from that of the stack with no layer, for an unknown cause. So the zero of these shifts is unsure by about that much, and those from the blank were mostly more negative than the measured ones.", "threshold_shift_of_all_cells_V": {"mean": -1.369, "standard_error": 0.078, "cells": 128, "mean_from_the_stack_with_no_layer": -1.104}, "r2SCAN": {"vacuum_step_hafnia_less_silica_eV": 0.232, "slab_gap_eV": 3.573, "highest_filled_state_shares": {"O": 0.94, "Si": 0.0, "Hf": 0.05, "Ba": 0.01, "Sr": 0.0}, "lowest_empty_state_shares": {"O": 0.66, "Si": 0.28, "Hf": 0.0, "Ba": 0.06, "Sr": 0.0}, "threshold_shift_V": -1.006, "largest_force_left_eV_per_angstrom": 0.101, "dopants": {"Ba": {"effective_coordination_number": 5.08, "oxygen_bond_angstrom": 2.666, "share_of_its_oxygens_on_Si": 0.58, "share_of_its_oxygens_on_Hf": 0.54}, "Sr": {"effective_coordination_number": 5.48, "oxygen_bond_angstrom": 2.547, "share_of_its_oxygens_on_Si": 0.45, "share_of_its_oxygens_on_Hf": 0.64}}, "Si_O_Si_bridges": 42, "oxygens_on_one_Si": 12, "O_O_bonds": 0}, "structure_from_the_learned_potentials": {"cell_angstrom": [10.5, 10.5, 30.0], "elements": "O O O O O O Si O O O O Si O Si O O O O O O Si Si O O O Si O O Si Si O O Si O O O Si Si O O O Si O Si O Si O O O O O Si Si Si O O Si Si O Si O Si O Si O O O Si O O O Si O O O Hf O O O Hf Hf Hf O O O Hf Hf O O O O O O O O O O O Hf O O Hf O Hf O Hf O O Hf Hf O O Hf O O Hf Hf Hf O O O O O Hf Hf Hf O O O O O O Hf O O O Hf Hf O O Hf Hf O O O O O Ba Sr Ba O O Ba Ba Ba O Sr O Ba O", "tags": "1000110101101101010001000110101111010011010010111001100011011011001000101211222212112122121222211111122121122121211221122221211112122112111222121111111111111111", "positions_angstrom": [[0.21, 7.414, 10.817], [0.661, 9.747, 8.384], [6.392, 0.08, 6.119], [7.056, 6.276, 8.009], [9.006, 1.132, 12.271], [6.58, 4.443, 9.874], [3.548, 4.322, 8.631], [9.627, 8.393, 16.204], [1.014, 5.761, 5.761], [1.59, 8.406, 12.954], [3.753, 8.5, 14.542], [2.032, 4.522, 6.06], [3.976, 6.743, 11.825], [7.104, 8.972, 9.982], [0.21, 8.219, 6.266], [8.69, 1.99, 9.691], [8.786, 9.761, 7.109], [3.582, 5.412, 9.767], [6.623, 9.384, 8.534], [3.448, 2.837, 9.278], [7.683, 5.137, 8.94], [4.171, 8.152, 10.995], [4.848, 4.446, 7.662], [6.923, 8.059, 6.184], [3.56, 4.6, 5.408], [9.721, 7.005, 9.566], [10.108, 5.679, 15.686], [0.083, 6.417, 8.173], [1.93, 9.586, 9.495], [8.781, 2.547, 8.134], [8.534, 8.164, 9.691], [4.743, 4.174, 11.81], [2.965, 9.328, 13.399], [2.944, 8.312, 9.833], [0.452, 0.403, 6.006], [8.624, 3.75, 14.84], [10.4, 6.648, 6.562], [6.131, 1.59, 6.687], [2.157, 4.649, 11.941], [9.569, 9.103, 12.555], [1.228, 3.154, 5.611], [10.113, 3.988, 15.396], [7.602, 1.926, 7.246], [0.953, 1.858, 6.572], [0.709, 3.59, 14.264], [5.069, 4.354, 6.055], [8.855, 5.691, 9.985], [5.774, 8.206, 10.578], [6.782, 2.42, 11.471], [2.431, 1.623, 7.182], [10.278, 2.245, 7.626], [9.478, 10.01, 16.272], [7.937, 1.368, 11.031], [3.51, 1.493, 8.374], [5.62, 2.829, 5.735], [5.017, 1.381, 7.84], [8.764, 10.35, 13.379], [6.35, 4.021, 11.46], [8.871, 6.285, 6.076], [3.515, 5.21, 11.383], [1.071, 9.911, 10.863], [7.275, 6.494, 6.417], [7.129, 4.95, 12.468], [0.465, 8.726, 11.838], [2.263, 4.556, 7.672], [8.531, 4.134, 8.002], [7.381, 10.367, 10.751], [10.399, 9.663, 6.939], [6.222, 5.468, 5.662], [3.064, 0.186, 9.183], [2.475, 0.31, 13.787], [7.186, 9.444, 6.998], [2.152, 1.468, 18.845], [4.04, 10.184, 24.579], [0.493, 6.679, 20.881], [9.308, 7.95, 20.439], [9.277, 2.537, 22.578], [7.537, 7.744, 24.534], [7.542, 10.187, 24.582], [5.788, 3.785, 24.162], [5.959, 2.631, 20.35], [7.539, 1.126, 23.057], [7.534, 1.302, 20.926], [5.483, 4.361, 19.487], [4.038, 2.491, 24.529], [0.49, 0.059, 19.183], [4.043, 6.371, 23.056], [9.29, 0.007, 22.768], [5.781, 9.58, 18.84], [4.037, 4.934, 24.587], [4.014, 6.678, 20.888], [2.283, 2.531, 22.577], [0.543, 4.931, 24.592], [9.285, 7.785, 22.576], [5.792, 0.008, 22.765], [9.311, 9.39, 18.944], [9.655, 0.157, 14.733], [9.269, 1.456, 18.92], [2.184, 2.71, 20.415], [7.568, 6.584, 20.964], [0.551, 1.275, 20.935], [5.792, 9.036, 24.154], [5.786, 2.534, 22.574], [7.224, 5.513, 19.257], [7.538, 4.936, 24.591], [9.36, 2.585, 20.541], [2.83, 4.145, 19.282], [0.533, 2.489, 24.532], [9.287, 3.786, 24.166], [5.667, 8.162, 20.459], [5.791, 5.255, 22.772], [0.527, 9.157, 20.687], [7.54, 6.374, 23.062], [2.401, 6.917, 18.743], [3.969, 9.261, 20.593], [2.293, 9.033, 24.155], [0.544, 6.368, 23.059], [7.591, 0.014, 19.137], [7.669, 4.985, 17.379], [2.299, 7.78, 22.57], [7.532, 2.493, 24.535], [4.047, 7.742, 24.527], [9.291, 5.259, 22.779], [4.016, 5.673, 18.715], [4.039, 1.122, 23.054], [2.246, 7.994, 20.446], [3.917, 5.618, 16.785], [7.512, 9.107, 20.652], [2.214, 9.447, 18.842], [0.548, 7.739, 24.526], [6.21, 1.634, 18.676], [2.291, 5.253, 22.769], [9.29, 9.038, 24.159], [0.42, 3.755, 20.409], [7.836, 3.8, 20.165], [0.541, 10.18, 24.585], [8.541, 6.684, 16.57], [3.932, 0.117, 18.911], [4.117, 1.671, 20.691], [2.288, 0.005, 22.766], [0.539, 1.121, 23.059], [2.289, 3.785, 24.162], [8.029, 0.004, 16.897], [5.792, 7.784, 22.57], [10.423, 3.249, 16.798], [3.886, 9.364, 12.026], [6.995, 7.248, 15.589], [9.484, 5.464, 12.856], [5.905, 9.515, 15.687], [2.068, 1.788, 16.111], [7.273, 10.071, 13.763], [8.873, 6.813, 18.69], [0.549, 5.214, 18.452], [5.143, 5.917, 14.568], [1.449, 2.187, 12.278], [5.76, 6.887, 18.871], [7.956, 2.602, 16.887], [0.339, 0.024, 17.03], [2.036, 8.258, 16.503], [3.92, 0.05, 16.97]]}, "structure_after_r2SCAN": {"cell_angstrom": [10.5, 10.5, 30.0], "elements": "O O O O O O Si O O O O Si O Si O O O O O O Si Si O O O Si O O Si Si O O Si O O O Si Si O O O Si O Si O Si O O O O O Si Si Si O O Si Si O Si O Si O Si O O O Si O O O Si O O O Hf O O O Hf Hf Hf O O O Hf Hf O O O O O O O O O O O Hf O O Hf O Hf O Hf O O Hf Hf O O Hf O O Hf Hf Hf O O O O O Hf Hf Hf O O O O O O Hf O O O Hf Hf O O Hf Hf O O O O O Ba Sr Ba O O Ba Ba Ba O Sr O Ba O", "tags": "1000110101101101010001000110101111010011010010111001100011011011001000101211222212112122121222211111122121122121211221122221211112122112111222121111111111111111", "positions_angstrom": [[0.281, 7.38, 10.782], [0.661, 9.747, 8.384], [6.392, 0.08, 6.119], [7.056, 6.276, 8.009], [9.099, 1.113, 12.178], [6.595, 4.422, 9.871], [3.548, 4.322, 8.631], [10.008, 8.248, 15.921], [1.014, 5.761, 5.761], [1.74, 8.367, 12.902], [4.014, 8.395, 14.354], [2.032, 4.522, 6.06], [3.993, 6.734, 11.771], [7.146, 8.942, 9.963], [0.21, 8.219, 6.266], [8.682, 1.987, 9.672], [8.786, 9.761, 7.109], [3.665, 5.438, 9.724], [6.623, 9.384, 8.534], [3.448, 2.837, 9.278], [7.683, 5.137, 8.94], [4.228, 8.102, 10.892], [4.848, 4.446, 7.662], [6.923, 8.059, 6.184], [3.56, 4.6, 5.408], [9.749, 6.995, 9.568], [10.433, 5.503, 15.424], [0.083, 6.417, 8.173], [1.966, 9.546, 9.46], [8.781, 2.547, 8.134], [8.585, 8.167, 9.644], [4.757, 4.165, 11.779], [3.162, 9.264, 13.299], [3.003, 8.272, 9.719], [0.452, 0.403, 6.006], [9.154, 3.445, 14.514], [10.4, 6.648, 6.562], [6.131, 1.59, 6.687], [2.126, 4.64, 11.75], [9.673, 9.069, 12.478], [1.228, 3.154, 5.611], [10.564, 3.813, 15.207], [7.602, 1.926, 7.246], [0.953, 1.858, 6.572], [1.297, 3.444, 14.228], [5.069, 4.354, 6.055], [8.855, 5.696, 9.977], [5.845, 8.105, 10.519], [6.773, 2.357, 11.442], [2.431, 1.623, 7.182], [10.278, 2.245, 7.626], [9.843, 9.858, 16.072], [7.962, 1.332, 11.016], [3.51, 1.493, 8.374], [5.62, 2.829, 5.735], [5.017, 1.381, 7.84], [8.926, 10.341, 13.299], [6.371, 3.963, 11.448], [8.871, 6.285, 6.076], [3.528, 5.207, 11.334], [1.161, 9.864, 10.844], [7.275, 6.494, 6.417], [7.197, 4.832, 12.471], [0.58, 8.674, 11.822], [2.263, 4.556, 7.672], [8.531, 4.134, 8.002], [7.405, 10.332, 10.733], [10.399, 9.663, 6.939], [6.222, 5.468, 5.662], [3.064, 0.186, 9.183], [2.711, 0.235, 13.732], [7.186, 9.444, 6.998], [2.515, 1.263, 18.637], [4.424, 9.965, 24.328], [0.873, 6.464, 20.618], [9.682, 7.74, 20.201], [9.66, 2.319, 22.326], [7.92, 7.525, 24.282], [7.926, 9.968, 24.33], [6.171, 3.566, 23.91], [6.352, 2.441, 20.097], [7.922, 0.908, 22.805], [7.917, 1.106, 20.678], [5.872, 4.165, 19.237], [4.421, 2.272, 24.277], [0.863, -0.143, 18.971], [4.426, 6.153, 22.804], [9.673, -0.211, 22.516], [6.153, 9.378, 18.604], [4.42, 4.716, 24.336], [4.409, 6.462, 20.632], [2.666, 2.312, 22.325], [0.926, 4.712, 24.34], [9.668, 7.566, 22.324], [6.175, -0.21, 22.513], [9.694, 9.178, 18.715], [9.912, 0.117, 14.58], [9.65, 1.246, 18.685], [2.555, 2.515, 20.185], [7.941, 6.363, 20.691], [0.923, 1.074, 20.695], [6.175, 8.818, 23.902], [6.169, 2.316, 22.322], [7.602, 5.311, 18.969], [7.921, 4.717, 24.34], [9.739, 2.386, 20.296], [3.212, 3.937, 19.042], [0.916, 2.27, 24.28], [9.67, 3.567, 23.914], [6.053, 7.938, 20.212], [6.174, 5.037, 22.52], [0.901, 8.95, 20.469], [7.923, 6.156, 22.81], [2.803, 6.732, 18.496], [4.358, 9.05, 20.381], [2.677, 8.815, 23.903], [0.927, 6.15, 22.807], [7.972, -0.189, 18.921], [8.041, 4.812, 17.071], [2.682, 7.562, 22.318], [7.915, 2.274, 24.283], [4.43, 7.523, 24.276], [9.674, 5.04, 22.528], [4.398, 5.464, 18.475], [4.423, 0.904, 22.802], [2.626, 7.792, 20.213], [4.283, 5.367, 16.549], [7.889, 8.899, 20.42], [2.59, 9.252, 18.638], [0.931, 7.521, 24.274], [6.598, 1.439, 18.435], [2.674, 5.034, 22.517], [9.674, 8.819, 23.908], [0.801, 3.546, 20.15], [8.235, 3.595, 19.843], [0.924, 9.962, 24.333], [8.906, 6.543, 16.334], [4.304, -0.075, 18.745], [4.507, 1.462, 20.427], [2.671, -0.214, 22.514], [0.922, 0.902, 22.807], [2.672, 3.566, 23.91], [8.392, -0.197, 16.719], [6.176, 7.565, 22.318], [10.763, 3.114, 16.646], [3.976, 9.359, 11.866], [7.357, 7.127, 15.376], [9.677, 5.251, 12.728], [6.218, 9.378, 15.647], [2.512, 1.704, 16.022], [7.444, 10.08, 13.71], [9.243, 6.631, 18.422], [0.932, 5.055, 18.251], [5.413, 5.893, 14.38], [1.707, 2.073, 12.218], [6.138, 6.69, 18.594], [8.372, 2.399, 16.65], [0.713, -0.142, 16.811], [2.334, 8.116, 16.311], [4.277, -0.096, 16.801]]}, "run_times": ["melt and quench of 2 cells with the learned potential PET-MAD, 64 runs (160 atoms): 3,698 to 8,943 s each on 4 vCPUs (AMD EPYC, Intel Xeon).", "r²SCAN relaxation, 128 runs (160 atoms): 133 to 767 s each on 16 vCPUs (AMD EPYC, Intel Xeon).", "HSE06 single point, 4 runs (160 atoms): 456 to 1,087 s each on 16 vCPUs (AMD EPYC, Intel Xeon)."]}